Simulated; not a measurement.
{"step": "CH3OH* + O* → CH3O* + OH*", "covered_by": "O*, 12 in the cell, or 11.8 a nm²", "face": "Ru(0001)", "about": "Part of a network of reactions for the thermal atomic layer deposition of Ru on itself. The slab was cut from the crystal at rev-vdW-DF2's lattice (a = 2.711, c = 4.276 Å), and is 6.4 Å thick, with its lowest 50% of atoms held. In rev-vdW-DF2's tests of this slab with Cl, CO and an adatom, a finer k-mesh than the energies' moved an energy of adsorption by up to 0.01 eV (0.5%), a wider cell (where the site was the same) by 0.01 eV (0.6%), and more held layers by 0.07 eV (3.3%), where the percentages are of those energies' mean size.", "method": "Plane-wave PAW DFT in our DFT code. rev-vdW-DF2 made the structures and vibrations, from starts that learned potentials proposed, and r²SCAN+rVV10, optB88-vdW and RPBE are single points on those structures. optB88-vdW is close kin to rev-vdW-DF2, so their agreement shows little. RPBE has no dispersion, so it binds large fragments too weakly, to the slab and to each other. A star marks what is adsorbed. Energies are electronic, with no zero-point energy unless they say so. PET-MAD ran with D3 dispersion. The slab is Ru64, with its lowest 32 atoms held, in a cell of 1.02 nm² by 25 Å, with a dipole correction. Its k-mesh is 2×2 shifted for structures and 3×3 shifted for energies, which are extrapolated from a Gaussian smearing of 0.2 eV. Each energy had a search for lower electronic states. rev-vdW-DF2's also tested for a magnet, and the other methods have spin only where it found one. In a bond or a structure the slab's atoms are marked (s) and the layer's (l), and z is from the slab's highest atom under the layer alone. Atoms count as bonded within 1.22 times the sum of their covalent radii plus 0.1 Å, and hollows of different stacking aren't told apart. Wavenumbers are with the slab held still, so by the reduced mass the stretch of a bond to one of its atoms is too low, by up to about half where that atom is much the lighter. The layer is held still too, so the stretch of a heavy atom's bond to one of its light atoms can be several times too low. The layer's copies are spectators, and whatever the equation names is added to them. Every structure has that same count, which stay whole on the slab but are arranged anew, and its energy is taken against the layer alone, as its own search arranged it, which needn't be the lowest way. What is added can squeeze the spectators into the rest of a small cell, which can cost more than on a wide face at this coverage. Only a metal atom that is added, bare or in a complex, may bond to spectators, and not if one of its ligands is their like. Any other bond to one counts as another species, and so as another step. Whether such a layer would form, or last at a process's temperature, isn't tested here. Each reactant and product is at its lowest found, in a cell of its own with the whole layer.", "the_layer_alone_in_rev-vdW-DF2": {"copies_by_their_bonds": {"O to 3 Ru": 12}}, "search": "The learned potential PET-MAD began 18 scans and 40 guesses with the bonds half made, tried tops in 64 further arrangements of the spectators, and refined the lowest. DFT tried 1 of its lowest paths, and a lower one may exist. Moves between sites, of the spectators too, are taken to be faster than the step.", "known_errors": ["Against 15 barriers of small molecules on Ru, Rh, Ir and NiAl, derived from measurements (three are those of functionals that match molecular beams, one of them RPBE), the mean absolute error was 0.41 eV (46% of the mean size) in rev-vdW-DF2, 0.50 (55%) in r²SCAN+rVV10, 0.35 (39%) in optB88-vdW and 0.16 (18%) in RPBE. On average rev-vdW-DF2 put the 7 from the gas 0.56 eV (77%) too low, the 5 splittings on the surface 0.29 eV (31%) too low and the 3 recombinations 0.28 eV (22%) too high. In rev-vdW-DF2, 29 differences between them of over 0.2 eV (0.87 on average) were 58% off, and 86% had the right sign. So rev-vdW-DF2 missed our pass mark (0.2 eV and 25%, with differences under 50% off and 85% right in sign). RPBE met it. Trends between faces are barely tested. No measured case had a halogen, a precursor or a large ligand, or was on Mo or a silicide.", "That check is of clean faces. Among spectators only two values were checked, water's binding among O on Ru and CO's barrier to burning among O on Rh (with 0.44 of a layer, against the measured 0.5), and the mean absolute error was 0.18 eV (20% of the mean size) in rev-vdW-DF2, 0.33 (37%) in r²SCAN+rVV10, 0.18 (21%) in optB88-vdW and 0.27 (30%) in RPBE. These are too few for a pass.", "A lower arrangement may exist. A fragment that is no step's reactant has seldom had such a start.", "Of 161 random states and tops on covered faces, a search twice as long from another seed found one lower by over 0.1 eV for 29 (18%), by 1.12 eV at most, and only a higher one for 25. It found one for 1 of the 2 that had none.", "In 14 random cases with no spin in the narrower cells, VASP's r²SCAN+rVV10 gave the saddles' heights over their two ends within 0.008 eV of this program's on average (1.0% of their mean size), and 0.04 eV at worst."], "outcome": "The top is a saddle that was converged on DFT's forces, with a negative curvature along its mode. DFT relaxations from its two sides gave the structures before and after it. Those could stop at 0.05 eV/Å, so either may be a shelf and no true minimum.", "top_above_the_reactants_eV": {"covered": {"rev-vdW-DF2": 0.52, "r²SCAN+rVV10": 0.58, "optB88-vdW": 0.54, "RPBE": 0.66, "range": "0.14 eV, 24% of their mean size (0.06 eV without RPBE)"}, "clean": {"rev-vdW-DF2": 0.47, "r²SCAN+rVV10": 0.56, "optB88-vdW": 0.48, "RPBE": 0.53}}, "top_above_the_products_eV": {"covered": {"rev-vdW-DF2": 0.51, "r²SCAN+rVV10": 0.57, "optB88-vdW": 0.53, "RPBE": 0.58, "range": "0.07 eV, 13% of their mean size (0.06 eV without RPBE)"}, "clean": {"rev-vdW-DF2": 0.44, "r²SCAN+rVV10": 0.52, "optB88-vdW": 0.43, "RPBE": 0.32}}, "reaction_energy_eV": {"covered": {"rev-vdW-DF2": 0.01, "r²SCAN+rVV10": 0.01, "optB88-vdW": 0.01, "RPBE": 0.09, "range": "0.08 eV, of values near zero (0.00 eV without RPBE)", "signs": "too near zero to tell"}, "clean": {"rev-vdW-DF2": 0.04, "r²SCAN+rVV10": 0.04, "optB88-vdW": 0.05, "RPBE": 0.21}}, "rise_of_the_top_from_the_clean_face_eV": {"rev-vdW-DF2": 1.27, "r²SCAN+rVV10": 1.22, "optB88-vdW": 1.26, "RPBE": 1.44, "range": "0.22 eV, 17% of their mean size (0.05 eV without RPBE)", "signs": "agree"}, "rates": {"about": "By transition-state theory, at kT/h over the highest in free energy of the top and the two sides, with no tunnelling, diffusion or count of equivalent paths. Where two fragments meet, a constant is per site, and is to be multiplied by both coverages. The adsorbate's atoms vibrate harmonically on a rigid slab, with imaginary modes and those under 50 cm⁻¹ raised to that, which understates the entropy of what is loosely bound. They leave out the layer's own vibrations and the entropy of its arrangements.", "°C": [200, 300, 400], "forward": {"rev-vdW-DF2_zero_point_change_to_the_top_eV": -0.13, "rev-vdW-DF2_prefactor_over_the_top_at_300_°C_per_s": "2.1e+12", "log10_rate_constant_per_s": {"rev-vdW-DF2": [8.2, 9.0, 9.5], "r²SCAN+rVV10": [7.5, 8.4, 9.0], "optB88-vdW": [8.0, 8.7, 9.3], "RPBE": [6.7, 7.7, 8.4], "range": [1.5, 1.3, 1.1], "range_without_RPBE": [0.7, 0.6, 0.5]}}, "backward": {"rev-vdW-DF2_zero_point_change_to_the_top_eV": -0.11, "rev-vdW-DF2_prefactor_over_the_top_at_300_°C_per_s": "2.8e+12", "log10_rate_constant_per_s": {"rev-vdW-DF2": [8.2, 8.9, 9.4], "r²SCAN+rVV10": [7.5, 8.4, 9.0], "optB88-vdW": [7.9, 8.7, 9.3], "RPBE": [7.4, 8.3, 8.9], "range": [0.8, 0.6, 0.5], "range_without_RPBE": [0.7, 0.5, 0.4]}}}, "in_rev-vdW-DF2": {"apart": {"CH3OH*": "O to 1 Ru", "O*": "O to 3 Ru", "CH3O*": "O to 3 Ru", "OH*": "O to 2 Ru"}, "along_the_path": {"before": {"eV_against_the_top_on_the_structures_mesh": -0.38, "parting_O5–H6_Å": 0.98, "forming_H6–O7_Å": 2.06, "bonded": "O to 1 Ru; O to 3 Ru"}, "top": {"eV_against_the_top_on_the_structures_mesh": 0.0, "parting_O5–H6_Å": 1.2, "forming_H6–O7_Å": 1.21, "bonded": "O to 1 Ru; O to 2 Ru"}, "after": {"eV_against_the_top_on_the_structures_mesh": -0.05, "parting_O5–H6_Å": 1.46, "forming_H6–O7_Å": 1.04, "bonded": "O to 1 Ru; O to 2 Ru"}}, "at_the_top": {"bonds_to_the_slab_Å": {"O5–Ru(s)": [2.07], "O7–Ru(s)": [2.02, 2.02]}, "own_bonds_Å": {"C1–H2": 1.1, "C1–H3": 1.1, "C1–H4": 1.1, "C1–O5": 1.43, "O5–H6": 1.2, "H6–O7": 1.21}, "bader_charge_e": -0.73, "bader_charges_e": {"C1": 0.47, "H2": 0.04, "H3": 0.04, "H4": 0.04, "O5": -1.05, "H6": 0.61, "O7": -0.88}, "work_function_eV": {"the_layer_alone": 6.48, "with_it": 5.99}, "wavenumbers_cm-1": "767i 77 142 158 188 231 371 395 557 627 1015 1117 1129 1188 1416 1426 1429 1570 2929 3005 3016", "to_the_nearest_spectators_Å": ["H4–O(l) 2.43", "O7–O(l) 2.76", "O7–O(l) 2.76"], "structure_Å": "C1 0.00 0.00 3.02; H2 0.80 0.72 2.82; H3 -0.53 0.29 3.94; H4 0.43 -1.01 3.13; O5 -0.95 0.04 1.95; H6 -1.92 -0.66 2.00; O7 -2.87 -1.27 1.57; Ru(s) -0.79 -0.07 -0.11; Ru(s) -2.19 -2.33 0.00; Ru(s) -3.45 -0.15 -0.01; O(l) 1.79 -1.58 1.20; O(l) -4.80 0.66 1.20; O(l) -2.16 -3.91 1.20"}}, "run_times": ["a search for a fragment's layers with the learned potential PET-MAD (82 atoms): 707 s on 16 vCPUs (AMD EPYC).", "anneals by molecular dynamics, and relaxations with a learned potential, and not DFT (76 atoms): 113 s on one shared H100.", "relaxations with a learned potential, and not DFT (76 atoms): 1 s on one shared H100.", "rev-vdW-DF2 relaxation of a slab in our DFT code, 4 runs (76 atoms): 34 to 38 s each on 16 vCPUs (AMD EPYC).", "rev-vdW-DF2 single point on a slab in our DFT code, with a search for lower electronic states, 4 runs (76 to 83 atoms): 18 to 287 s each on 16 vCPUs (AMD EPYC).", "a search for a fragment's poses with the learned potential PET-MAD (70 atoms): 134 s on 16 vCPUs (AMD EPYC).", "a search for a step's saddles with the learned potential PET-MAD, 2 runs (71 to 83 atoms): 794 to 963 s each on 16 vCPUs (AMD EPYC).", "a search for a fragment's poses among spectators with the learned potential PET-MAD (82 atoms): 237 s on 16 vCPUs (AMD EPYC).", "rev-vdW-DF2 search for a saddle and its ends in our DFT code, with the learned potential PET-MAD choosing the steps (83 atoms): 1,073 s on 16 vCPUs (Intel Xeon).", "r²SCAN+rVV10 single point on a slab in our DFT code, with a search for lower electronic states, 2 runs (76 to 83 atoms): 155 to 246 s each on 16 vCPUs (AMD EPYC).", "optB88-vdW single point on a slab in our DFT code, with a search for lower electronic states, 2 runs (76 to 83 atoms): 57 to 61 s each on 16 vCPUs (AMD EPYC).", "RPBE single point on a slab in our DFT code, with a search for lower electronic states, 2 runs (76 to 83 atoms): 37 to 60 s each on 16 vCPUs (AMD EPYC).", "rev-vdW-DF2 force constants of an adsorbate by finite differences in our DFT code, 2 runs (83 atoms): 251 to 376 s each on 16 vCPUs (AMD EPYC)."]}